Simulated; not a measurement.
{"formula": "ZrSiO4", "space_group": "I4_1/amd", "property": "a dopant's or impurity's charge states, levels and formation energy", "of": {"defect": "Pt on Si's site"}, "series": ["Guests on Si's site in ZrSiO4 (I4_1/amd)", "Pt on Si's site in different crystals"], "results": {"r²SCAN": {"method": {"name": "r²SCAN supercell at one k-point, searched from several starting structures in PBEsol, corrected for its size, and set against HSE06's band edges, with the energies of the states that are stable or nearly so from a larger supercell of 252 atoms", "program": "VASP 6.6.1 for the supercells and the alignment of the band edges, and our DFT code for the host's permittivities, gap in HSE06 and competing phases, with our own scripts for the search, the relaxations and the size correction", "known_error": "As it's run here, against 33 measured levels of 4d and 5d metals on a site (21 in Si or Ge), this method was 0.18 eV off on average, or 14% of the gap (35% at worst), and mostly too high, where guessing mid-gap is 26% off. Any that it didn't find in the gap (5) count as at its edge. That passed our mark. The tests of the method as it's run here weren't blind: the calculation, and our rules for which values count, were refined after results on those cases had been seen, though nothing was fitted to them. Formation energies were checked only for 8 interstitial 3d metals in Si, and were 0.43 eV (16%) from measured ones on average, and mostly too low.", "formation_energies": "They are VASP's, all lowered by 0.11 eV, which is our DFT code's difference from it on single points at a charge of −1, each with its own elements. That is because VASP's PAW files here are lighter. At a charge of +2 the shifted energy still lies about 0.12 eV above our DFT code's."}, "values": {"host_band_gap_in_HSE06_eV": 6.45, "stable_charges": [2, 1, 0, -1, -2, -3, -4], "transition_levels": [{"charges": "+2/+1", "above_valence_band_eV": 0.77, "below_conduction_band_eV": 5.68}, {"charges": "+1/0", "above_valence_band_eV": 1.81, "below_conduction_band_eV": 4.64}, {"charges": "0/-1", "above_valence_band_eV": 3.15, "below_conduction_band_eV": 3.3}, {"charges": "-1/-2", "above_valence_band_eV": 3.97, "below_conduction_band_eV": 2.48}, {"charges": "-2/-3", "above_valence_band_eV": 4.83, "below_conduction_band_eV": 1.62}, {"charges": "-3/-4", "above_valence_band_eV": 4.85, "below_conduction_band_eV": 1.6}], "formation_energy_with_fermi_level_at_valence_band_top_eV": {"+2": 1.41, "+1": 2.18, "0": 3.99, "-1": 7.14, "-2": 11.11, "-3": 15.94, "-4": 20.79}, "formation_energy_with_fermi_level_in_mid_gap_eV": 3.92, "growth_for_these_energies": {"favours_the_defect": "most", "chemical_potentials_from_elements_at_0_K_eV": {"Pt": 0.0, "Si": -7.11}, "in_equilibrium_with": ["O₂ gas at 1000 K and 1 bar", "elemental Pt", "solid ZrO₂ from the Materials Project"]}, "unpaired_electrons": {"+2": null, "+1": 1, "0": 0, "-1": 1, "-2": 0, "-3": 1, "-4": 0}}, "bader_charges": {"method": "Bader's partition of r²SCAN's density in our DFT code, on VASP's structures and spins, in units of e. They are usually much smaller than formal charges.", "by_the_cell's_charge": {"+2": {"guest": 1.91, "atom_that_it_replaces": 3.32, "nearest_neighbours": [{"element": "O", "count": 5, "mean_charge": -1.0, "in_the_perfect_crystal": -1.52}]}, "+1": {"guest": 1.68, "atom_that_it_replaces": 3.32, "nearest_neighbours": [{"element": "O", "count": 4, "mean_charge": -0.96, "in_the_perfect_crystal": -1.52}]}, "0": {"guest": 1.46, "atom_that_it_replaces": 3.32, "nearest_neighbours": [{"element": "O", "count": 4, "mean_charge": -1.04, "in_the_perfect_crystal": -1.52}]}, "−1": {"guest": 1.2, "atom_that_it_replaces": 3.32, "nearest_neighbours": [{"element": "O", "count": 4, "mean_charge": -1.12, "in_the_perfect_crystal": -1.52}]}, "−2": {"guest": 0.87, "atom_that_it_replaces": 3.32, "nearest_neighbours": [{"element": "O", "count": 4, "in_the_perfect_crystal": -1.52}]}, "−3": {"guest": 0.46, "atom_that_it_replaces": 3.32, "nearest_neighbours": [{"element": "O", "count": 3, "mean_charge": -1.17, "in_the_perfect_crystal": -1.52}]}, "−4": {"guest": 0.13, "atom_that_it_replaces": 3.32, "nearest_neighbours": [{"element": "O", "count": 3, "mean_charge": -1.23, "in_the_perfect_crystal": -1.52}]}}}, "second_code": {"method": "Our DFT code repeated the stable states in r²SCAN as single points on VASP's structures and spins, with its own PAW files and its own energies of the elements. It then searched each for a lower electronic state, with the spin free and the atoms held. The structures, the band edges, any change in a larger supercell and any hydrogen-like estimate are taken from the first calculation, so those aren't checked.", "levels_above_valence_band": {"(+2/+1)": {"VASP_eV": 0.77, "dft_eV": 0.84, "difference_as_percent_of_the_gap": 1.0}, "(+1/0)": {"VASP_eV": 1.81, "dft_eV": 1.84, "difference_as_percent_of_the_gap": 0.4}, "(0/−1)": {"VASP_eV": 3.15, "dft_eV": 3.18, "difference_as_percent_of_the_gap": 0.4}, "(−1/−2)": {"VASP_eV": 3.97, "dft_eV": 3.98, "difference_as_percent_of_the_gap": 0.2}, "(−2/−3)": {"VASP_eV": 4.83, "dft_eV": 4.83, "difference_as_percent_of_the_gap": 0.0}, "(−3/−4)": {"VASP_eV": 4.85, "dft_eV": 4.88, "difference_as_percent_of_the_gap": 0.5}}, "formation_energy_from_the_elements_in_mid_gap": {"VASP_eV": 11.13, "dft_eV": 11.02, "difference_as_percent": -1.0}, "search_by_charge": {"+2": "It found no state more than 0.05 eV lower.", "+1": "It found no state more than 0.05 eV lower.", "0": "It found no state more than 0.05 eV lower.", "−1": "It found no state more than 0.05 eV lower.", "−2": "It found no state more than 0.05 eV lower.", "−3": "It found no state more than 0.05 eV lower.", "−4": "It found no state more than 0.05 eV lower."}}, "g0w0": {"method": "Our DFT code ran G₀W₀ from r²SCAN, without spin–orbit coupling, on the host's own cell, with a k-mesh of 3×3×3, and on the defect's closed shells, with the supercell's 96 sites and one k-point. A closed shell's quasiparticle gives the level with the atoms held, and our own code corrects that for the cell's size, taking its charge as a point. VASP's energy of the relaxation that follows is added where an electron leaves, and subtracted where one arrives. A level that takes several electrons at once is the mean of its steps. These levels weren't converged in the cell's size or checked against measurements, and a d or f level can depend strongly on the functional from which G₀W₀ starts.", "host's_gap_eV": 7.19, "levels": {"(+2/+1)": {"r²SCAN's_level_as_percent_of_HSE06's_gap": 12, "G₀W₀'s_level_above_its_valence_band_eV": 0.8, "as_percent_of_its_gap": 11, "steps": [{"from_charge": 2, "to_charge": 1, "G₀W₀'s_level_with_the_atoms_held_eV": 1.86, "r²SCAN's_relaxation_energy_eV": 0.96, "change_in_a_larger_supercell_eV": -0.1}]}, "(+1/0)": {"r²SCAN's_level_as_percent_of_HSE06's_gap": 28, "G₀W₀'s_level_above_its_valence_band_eV": 1.97, "as_percent_of_its_gap": 27, "steps": [{"from_charge": 0, "to_charge": 1, "G₀W₀'s_level_with_the_atoms_held_eV": 1.22, "r²SCAN's_relaxation_energy_eV": 0.75, "change_in_a_larger_supercell_eV": 0.01}]}, "(0/−1)": {"r²SCAN's_level_as_percent_of_HSE06's_gap": 49, "G₀W₀'s_level_above_its_valence_band_eV": 3.3, "as_percent_of_its_gap": 46, "steps": [{"from_charge": 0, "to_charge": -1, "G₀W₀'s_level_with_the_atoms_held_eV": 4.67, "r²SCAN's_relaxation_energy_eV": 1.46, "change_in_a_larger_supercell_eV": 0.08}]}, "(−1/−2)": {"r²SCAN's_level_as_percent_of_HSE06's_gap": 62, "G₀W₀'s_level_above_its_valence_band_eV": 4.28, "as_percent_of_its_gap": 60, "steps": [{"from_charge": -2, "to_charge": -1, "G₀W₀'s_level_with_the_atoms_held_eV": 3.39, "r²SCAN's_relaxation_energy_eV": 0.85, "change_in_a_larger_supercell_eV": 0.04}]}, "(−2/−3)": {"r²SCAN's_level_as_percent_of_HSE06's_gap": 75, "G₀W₀'s_level_above_its_valence_band_eV": 5.34, "as_percent_of_its_gap": 74, "steps": [{"from_charge": -2, "to_charge": -3, "G₀W₀'s_level_with_the_atoms_held_eV": 7.25, "r²SCAN's_relaxation_energy_eV": 1.85, "change_in_a_larger_supercell_eV": -0.06}]}, "(−3/−4)": {"r²SCAN's_level_as_percent_of_HSE06's_gap": 75, "G₀W₀'s_level_above_its_valence_band_eV": 5.2, "as_percent_of_its_gap": 72, "steps": [{"from_charge": -4, "to_charge": -3, "G₀W₀'s_level_with_the_atoms_held_eV": 3.94, "change_in_a_larger_supercell_eV": 0.1}]}}}}, "HSE06": {"method": {"name": "HSE06 supercell at one k-point, with the atoms relaxed from where r²SCAN left them after a search in PBEsol, and also from where the other hybrid did, and corrected for its size, with r²SCAN's changes of energy in a larger supercell of 252 atoms", "program": "Our DFT code, after the semilocal runs in VASP 6.6.1, with our own scripts for the search, the relaxations and the size correction", "known_error": "As it's run here, against 33 measured levels of 4d and 5d metals on a site (21 in Si or Ge), this method was 0.12 eV off on average, or 10% of the gap (32% at worst), and mostly too high, where guessing mid-gap is 26% off. Any that it didn't find in the gap (6) count as at its edge. That passed our mark. The tests of the method as it's run here weren't blind: the calculation, and our rules for which values count, were refined after results on those cases had been seen, though nothing was fitted to them."}, "values": {"host_band_gap_eV": 6.46, "stable_charges": [2, 1, 0, -1, -2, -3, -4], "transition_levels": [{"charges": "+2/+1", "above_valence_band_eV": 0.66, "below_conduction_band_eV": 5.8}, {"charges": "+1/0", "above_valence_band_eV": 1.54, "below_conduction_band_eV": 4.91}, {"charges": "0/-1", "above_valence_band_eV": 3.09, "below_conduction_band_eV": 3.36}, {"charges": "-1/-2", "above_valence_band_eV": 3.9, "below_conduction_band_eV": 2.56}, {"charges": "-2/-3", "above_valence_band_eV": 4.96, "below_conduction_band_eV": 1.5}, {"charges": "-3/-4", "above_valence_band_eV": 4.99, "below_conduction_band_eV": 1.47}], "capture_of_a_carrier": {"charge_before": 0, "captures": "electron", "zero_phonon_line_eV": 3.36, "relaxation_energy_eV": 1.63, "mean_phonon_energy_meV": 68, "huang_rhys_factor": 24.0, "classical_barrier_to_nonradiative_capture_eV": 0.46, "emission_peak_if_radiative_eV": 1.73, "emission_width_at_300_K_eV": 0.84}}}, "DD-RSH-CAM": {"method": {"name": "DD-RSH-CAM supercell at one k-point, with the atoms relaxed from where r²SCAN left them after a search in PBEsol, and corrected for its size, with r²SCAN's changes of energy in a larger supercell of 252 atoms", "program": "Our DFT code, after the semilocal runs in VASP 6.6.1, with our own scripts for the search, the relaxations and the size correction", "known_error": "As it's run here, against 31 measured levels of 4d and 5d metals on a site (21 in Si or Ge), this method was 0.17 eV off on average, or 13% of the gap (32% at worst), and mostly too high, where guessing mid-gap is 25% off. Any that it didn't find in the gap (6) count as at its edge. That passed our mark. It gave no value for 2 more. The tests of the method as it's run here weren't blind: the calculation, and our rules for which values count, were refined after results on those cases had been seen, though nothing was fitted to them."}, "values": {"host_band_gap_eV": 8.0, "stable_charges": [2, 1, 0, -1, -2, -3, -4], "transition_levels": [{"charges": "+2/+1", "above_valence_band_eV": 1.62, "below_conduction_band_eV": 6.37}, {"charges": "+1/0", "above_valence_band_eV": 2.32, "below_conduction_band_eV": 5.68}, {"charges": "0/-1", "above_valence_band_eV": 3.87, "below_conduction_band_eV": 4.12}, {"charges": "-1/-2", "above_valence_band_eV": 4.84, "below_conduction_band_eV": 3.16}, {"charges": "-2/-3", "above_valence_band_eV": 5.9, "below_conduction_band_eV": 2.1}, {"charges": "-3/-4", "above_valence_band_eV": 6.37, "below_conduction_band_eV": 1.63}], "capture_of_a_carrier": {"charge_before": 0, "captures": "electron", "zero_phonon_line_eV": 4.12, "relaxation_energy_eV": 1.67, "mean_phonon_energy_meV": 74, "huang_rhys_factor": 22.5, "classical_barrier_to_nonradiative_capture_eV": 0.9, "emission_peak_if_radiative_eV": 2.45, "emission_width_at_300_K_eV": 0.88}}}}, "formation_energy_from_the_elements_in_mid_gap": {"about": "The guest comes from its element at 0 K, and any atom that it replaces returns to its own, so no compound limits their chemical potentials. The Fermi level is in the middle of HSE06's gap, and each method has its own lowest charge there. The elements have r²SCAN's structures and magnetic orders in each method, but for weak moments and moves worth under 0.05 eV, and any change that r²SCAN found in a larger supercell is added in each. Unless it's noted otherwise, the r²SCAN and rev-vdW-DF2 values are VASP's, shifted by our DFT code's difference from it on single points in r²SCAN. The HSE06 value comes from the same code and supercells as its levels, with no dispersion forces. The rev-vdW-DF2 value comes from single points in VASP on r²SCAN's structures and spins, at each charge within 0.5 eV of the lowest in r²SCAN. HSE06's and rev-vdW-DF2's formation energies haven't been checked against measurements. HSE06's value rests on elemental Pt, and a hybrid is poorly suited to a metal with partly filled d bands.", "r²SCAN": {"program": "VASP, shifted towards our DFT code", "charge": -1, "energy_eV": 11.02}, "HSE06": {"program": "our DFT code", "charge": -1, "energy_eV": 10.85, "by_charge_with_fermi_level_at_valence_band_top_eV": {"+2": 8.78, "+1": 9.45, "0": 10.99, "−1": 14.08, "−2": 17.98, "−3": 22.95, "−4": 27.94}}, "rev-vdW-DF2": {"program": "VASP, shifted towards our DFT code", "charge": -1, "energy_eV": 10.67}, "agreement": {"on_the_sign": "they agree", "spread_eV": 0.35, "spread_as_percent_of_the_mean_size": 3}}, "explaining_quantities": {"about": "These are for the first supercell, and the charges that came out stable, except those whose energy is only an estimate. Each functional relaxes from the last one's structure, and stops once it's predicted to gain under 8 meV more (16 in r²SCAN, after its first step), so distances may be a few hundredths of an Å off its own minimum, or still the last one's. One k-point can split bonds that should be equal, by as much as 6% for a soft centre in a narrow gap, and so a splitting of that size doesn't show a real distortion. A guest's move off its site may be false too. Orbitals are Kohn–Sham ones at the supercell's one k-point, which misses the band edges, and count from that functional's own valence-band top with no correction for the cell's charge, so they aren't transition levels. The nearest atoms needn't all be bonded.", "host_band_edges_on_r²SCAN's_structure_with_the_mean_potentials_aligned": {"r²SCAN": {"valence_band_top_eV": 0.0, "conduction_band_bottom_eV": 5.23}, "HSE06": {"valence_band_top_eV": -0.82, "conduction_band_bottom_eV": 5.63}}, "host_static_permittivity_in_r²SCAN_principal_values": [11.9, 12.6, 12.6], "r²SCAN": {"moments_and_shares": "within VASP's atomic spheres", "nearest_atoms_of_the_replaced_atom_Å": {"O": [1.62, 1.62, 1.62, 1.62]}, "by_charge": {"+2": {"is_settled": false, "nearest_atoms_Å": {"O": [1.8, 1.81, 1.81, 2.18]}, "guest_off_its_site_Å": 0.31, "largest_move_of_a_host_atom_Å": 0.84, "the_cell's_moment_μB": 0, "highest_filled_orbital": {"eV": 0.01, "percent_on_the_guest": 12}, "lowest_empty_orbital": {"eV": 0.67, "percent_on_the_guest": 42}}, "+1": {"nearest_atoms_Å": {"O": [1.85, 1.85, 1.86, 1.86]}, "guest_off_its_site_Å": 0.03, "largest_move_of_a_host_atom_Å": 0.31, "the_cell's_moment_μB": 1, "moment_on_the_guest_μB": 0.45, "highest_filled_orbital": {"eV": 0.24, "percent_on_the_guest": 31}, "lowest_empty_orbital": {"eV": 1.02, "percent_on_the_guest": 51}}, "0": {"nearest_atoms_Å": {"O": [1.88, 1.89, 1.89, 1.9]}, "guest_off_its_site_Å": 0.06, "largest_move_of_a_host_atom_Å": 0.38, "the_cell's_moment_μB": 0, "highest_filled_orbital": {"percent_on_the_guest": 55}, "lowest_empty_orbital": {"eV": 2.81, "percent_on_the_guest": 53}}, "-1": {"nearest_atoms_Å": {"O": [1.93, 1.93, 1.93, 1.93]}, "guest_off_its_site_Å": 0.0, "largest_move_of_a_host_atom_Å": 0.53, "the_cell's_moment_μB": 1, "moment_on_the_guest_μB": 0.54, "highest_filled_orbital": {"eV": 1.87, "percent_on_the_guest": 60}, "lowest_empty_orbital": {"eV": 2.78, "percent_on_the_guest": 60}}, "-2": {"nearest_atoms_Å": {"O": [1.98, 1.98, 1.98, 1.98]}, "guest_off_its_site_Å": 0.0, "largest_move_of_a_host_atom_Å": 0.63, "the_cell's_moment_μB": 0, "highest_filled_orbital": {"eV": 2.67, "percent_on_the_guest": 65}, "lowest_empty_orbital": {"eV": 4.83, "percent_on_the_guest": 47}}, "-3": {"nearest_atoms_Å": {"O": [2.21, 2.46]}, "guest_off_its_site_Å": 0.89, "largest_move_of_a_host_atom_Å": 0.96, "the_cell's_moment_μB": 1, "moment_on_the_guest_μB": 0.56, "highest_filled_orbital": {"eV": 2.74, "percent_on_the_guest": 59}, "lowest_empty_orbital": {"eV": 3.82, "percent_on_the_guest": 62}}, "-4": {"nearest_atoms_Å": {"O": [2.03, 2.23, 2.49]}, "guest_off_its_site_Å": 0.9, "largest_move_of_a_host_atom_Å": 1.9, "the_cell's_moment_μB": 0, "highest_filled_orbital": {"eV": 2.59, "percent_on_the_guest": 72}, "lowest_empty_orbital": {"eV": 5.23, "percent_on_the_guest": 0}}}}, "HSE06": {"moments_and_shares": "Hirshfeld's and Voronoi's, in our DFT code", "nearest_atoms_of_the_replaced_atom_Å": {"O": [1.62, 1.62, 1.62, 1.62]}, "by_charge": {"+2": {"nearest_atoms_Å": {"O": [1.77, 1.78, 1.78, 1.92, 2.13]}, "guest_off_its_site_Å": 0.31, "largest_move_of_a_host_atom_Å": 0.89, "the_cell's_moment_μB": 0, "highest_filled_orbital": {"eV": 0.01, "percent_on_the_guest": 6}, "lowest_empty_orbital": {"eV": 2.01, "percent_on_the_guest": 36}}, "+1": {"nearest_atoms_Å": {"O": [1.82, 1.83, 1.83, 1.83]}, "guest_off_its_site_Å": 0.02, "largest_move_of_a_host_atom_Å": 0.28, "the_cell's_moment_μB": 1, "moment_on_the_guest_μB": 0.46, "highest_filled_orbital": {"eV": 0.23, "percent_on_the_guest": 24}, "lowest_empty_orbital": {"eV": 2.2, "percent_on_the_guest": 45}}, "0": {"nearest_atoms_Å": {"O": [1.85, 1.86, 1.87, 1.88]}, "guest_off_its_site_Å": 0.06, "largest_move_of_a_host_atom_Å": 0.36, "the_cell's_moment_μB": 0, "highest_filled_orbital": {"eV": 1.19, "percent_on_the_guest": 44}, "lowest_empty_orbital": {"eV": 4.26, "percent_on_the_guest": 45}}, "-1": {"nearest_atoms_Å": {"O": [1.92, 1.92, 1.92, 1.92]}, "guest_off_its_site_Å": 0.0, "largest_move_of_a_host_atom_Å": 0.5, "the_cell's_moment_μB": 1, "moment_on_the_guest_μB": 0.58, "highest_filled_orbital": {"eV": 1.9, "percent_on_the_guest": 42}, "lowest_empty_orbital": {"eV": 4.17, "percent_on_the_guest": 52}}, "-2": {"nearest_atoms_Å": {"O": [1.97, 1.97, 1.97, 1.97]}, "guest_off_its_site_Å": 0.0, "largest_move_of_a_host_atom_Å": 0.6, "the_cell's_moment_μB": 0, "highest_filled_orbital": {"eV": 2.82, "percent_on_the_guest": 55}, "lowest_empty_orbital": {"eV": 6.23, "percent_on_the_guest": 34}}, "-3": {"nearest_atoms_Å": {"O": [2.22, 2.46]}, "guest_off_its_site_Å": 0.86, "largest_move_of_a_host_atom_Å": 0.9, "the_cell's_moment_μB": 1, "moment_on_the_guest_μB": 0.62, "highest_filled_orbital": {"eV": 3.25, "percent_on_the_guest": 51}, "lowest_empty_orbital": {"eV": 5.3, "percent_on_the_guest": 51}}, "-4": {"nearest_atoms_Å": {"O": [2.01, 2.23, 2.52]}, "guest_off_its_site_Å": 0.9, "largest_move_of_a_host_atom_Å": 1.87, "the_cell's_moment_μB": 0, "highest_filled_orbital": {"eV": 2.78, "percent_on_the_guest": 58}, "lowest_empty_orbital": {"eV": 6.44, "percent_on_the_guest": 0}}}}, "DD-RSH-CAM": {"moments_and_shares": "Hirshfeld's and Voronoi's, in our DFT code", "nearest_atoms_of_the_replaced_atom_Å": {"O": [1.62, 1.62, 1.62, 1.62]}, "by_charge": {"+2": {"nearest_atoms_Å": {"O": [1.81, 1.84, 1.84, 1.92, 2.02]}, "guest_off_its_site_Å": 0.43, "largest_move_of_a_host_atom_Å": 0.91, "the_cell's_moment_μB": 2, "moment_on_the_guest_μB": 0.45, "highest_filled_orbital": {"eV": 0.02, "percent_on_the_guest": 25}, "lowest_empty_orbital": {"eV": 3.81, "percent_on_the_guest": 37}}, "+1": {"nearest_atoms_Å": {"O": [1.82, 1.82, 1.82, 1.82]}, "guest_off_its_site_Å": 0.02, "largest_move_of_a_host_atom_Å": 0.28, "the_cell's_moment_μB": 1, "moment_on_the_guest_μB": 0.44, "highest_filled_orbital": {"eV": 0.12, "percent_on_the_guest": 20}, "lowest_empty_orbital": {"eV": 3.7, "percent_on_the_guest": 45}}, "0": {"nearest_atoms_Å": {"O": [1.85, 1.86, 1.86, 1.87]}, "guest_off_its_site_Å": 0.07, "largest_move_of_a_host_atom_Å": 0.36, "the_cell's_moment_μB": 0, "highest_filled_orbital": {"eV": 1.21, "percent_on_the_guest": 41}, "lowest_empty_orbital": {"eV": 5.75, "percent_on_the_guest": 46}}, "-1": {"nearest_atoms_Å": {"O": [1.92, 1.92, 1.92, 1.92]}, "guest_off_its_site_Å": 0.0, "largest_move_of_a_host_atom_Å": 0.48, "the_cell's_moment_μB": 1, "moment_on_the_guest_μB": 0.62, "highest_filled_orbital": {"eV": 1.99, "percent_on_the_guest": 47}, "lowest_empty_orbital": {"eV": 5.93, "percent_on_the_guest": 53}}, "-2": {"nearest_atoms_Å": {"O": [1.98, 1.98, 1.98, 1.98]}, "guest_off_its_site_Å": 0.0, "largest_move_of_a_host_atom_Å": 0.59, "the_cell's_moment_μB": 0, "highest_filled_orbital": {"eV": 2.95, "percent_on_the_guest": 54}, "lowest_empty_orbital": {"eV": 7.81, "percent_on_the_guest": 34}}, "-3": {"nearest_atoms_Å": {"O": [2.26, 2.49]}, "guest_off_its_site_Å": 0.85, "largest_move_of_a_host_atom_Å": 0.79, "the_cell's_moment_μB": 1, "moment_on_the_guest_μB": 0.68, "highest_filled_orbital": {"eV": 3.65, "percent_on_the_guest": 54}, "lowest_empty_orbital": {"eV": 7.14, "percent_on_the_guest": 50}}, "-4": {"nearest_atoms_Å": {"O": [2.01, 2.24, 2.53]}, "guest_off_its_site_Å": 0.88, "largest_move_of_a_host_atom_Å": 1.84, "the_cell's_moment_μB": 0, "highest_filled_orbital": {"eV": 3.19, "percent_on_the_guest": 55}, "lowest_empty_orbital": {"eV": 7.96, "percent_on_the_guest": 0}}}}}, "structure": {"host": {"relaxed_in": "r²SCAN", "relaxed_by": "our DFT code", "origin_choice": 2, "cell": {"a": 6.623, "c": 5.988}, "sites": [["Zr", "4a", 0, 0.75, 0.125], ["Si", "4b", 0, 0.25, 0.375], ["O", "16h", 0, 0.066, 0.1958]], "starting_structure": "a measured one from the Crystallography Open Database"}, "defect_in_r²SCAN": {"supercell_vectors_Å": [[6.623, -6.623, 5.988], [6.623, 6.623, 5.988], [-6.623, -6.623, 5.988]], "the_16_nearest_atoms_from_the_guest_by_charge_Å": {"+2, not settled": [["O", -0.77, 1.35, -0.92], ["O", 1.09, 0.02, 1.44], ["O", -0.7, -1.35, -0.98], ["O", -1.37, -0.02, 1.38], ["O", 1.38, 0.02, -1.68], ["Zr", -0.4, -0.02, -2.94], ["Si", 2.97, 0.0, -1.19], ["Zr", -0.23, -0.01, 3.26], ["O", 3.12, -1.22, -0.15], ["O", 3.15, 1.22, -0.15], ["O", 0.94, 3.2, 0.59], ["O", 0.94, -3.22, 0.59], ["O", -2.4, 0.0, -2.43], ["O", -0.26, 2.09, 2.78], ["O", -0.24, -2.1, 2.77], ["Zr", -0.25, 3.41, -1.33]], "+1": [["O", -0.01, 1.23, -1.38], ["O", 1.24, -0.07, 1.38], ["O", -1.25, -0.07, 1.37], ["O", -0.02, -1.26, -1.37], ["Zr", -0.01, -0.03, 3.16], ["Zr", -0.01, -0.02, -3.16], ["O", 0.0, 2.06, 2.6], ["O", 2.09, -0.03, -2.61], ["O", -2.1, -0.03, -2.61], ["O", -0.01, -2.13, 2.62], ["O", 1.2, 3.22, 0.41], ["O", 3.23, 1.18, -0.41], ["O", -1.21, 3.22, 0.41], ["O", -3.25, 1.18, -0.41], ["O", 3.25, -1.23, -0.41], ["O", 1.2, -3.27, 0.41]], "0": [["O", -0.03, 1.19, -1.45], ["O", 1.21, -0.13, 1.44], ["O", -1.23, -0.13, 1.43], ["O", -0.03, -1.26, -1.42], ["Zr", -0.01, -0.07, 3.15], ["Zr", -0.02, -0.06, -3.15], ["O", -0.01, 2.04, 2.61], ["O", 2.1, -0.06, -2.62], ["O", -2.13, -0.06, -2.63], ["O", 1.19, 3.18, 0.4], ["O", -0.01, -2.19, 2.64], ["O", -1.22, 3.18, 0.4], ["O", 3.22, 1.14, -0.41], ["O", -3.25, 1.14, -0.41], ["O", 3.23, -1.27, -0.41], ["O", -3.26, -1.27, -0.41]], "-1": [["O", 0.39, -1.24, -1.43], ["O", -1.24, 0.39, 1.43], ["O", -0.39, 1.24, -1.43], ["O", 1.24, -0.39, 1.43], ["Zr", 0.0, 0.0, 3.09], ["Zr", 0.0, 0.0, -3.09], ["O", -0.14, -2.13, 2.64], ["O", -2.13, -0.14, -2.64], ["O", 0.14, 2.14, 2.64], ["O", 2.13, 0.14, -2.64], ["O", -1.18, -3.22, 0.38], ["O", 3.23, 1.18, -0.38], ["O", 1.18, 3.23, 0.38], ["O", -3.23, -1.18, -0.38], ["O", 1.24, -3.28, 0.45], ["O", 3.28, -1.24, -0.46]], "-2": [["O", 0.51, -1.27, -1.43], ["O", -1.27, 0.51, 1.43], ["O", -0.52, 1.27, -1.43], ["O", 1.27, -0.52, 1.43], ["Zr", 0.0, 0.0, 3.02], ["Zr", 0.0, 0.0, -3.02], ["O", 2.15, 0.19, -2.64], ["O", 0.18, 2.15, 2.64], ["O", -0.19, -2.15, 2.64], ["O", -2.15, -0.18, -2.64], ["O", 3.24, 1.18, -0.37], ["O", -1.18, -3.24, 0.37], ["O", 1.18, 3.24, 0.37], ["O", -3.24, -1.18, -0.37], ["O", 3.3, -1.25, -0.48], ["O", 1.25, -3.3, 0.47]], "-3": [["O", -1.2, 0.6, -1.42], ["O", 1.0, -0.89, 1.42], ["O", -1.6, -0.79, 1.3], ["O", -0.39, -2.11, -1.2], ["Zr", -0.38, 2.43, -1.44], ["O", 0.9, 2.7, 0.53], ["Si", -0.34, 2.47, 1.55], ["Zr", -0.44, -0.83, -2.82], ["O", 2.97, 0.41, -0.33], ["O", -0.32, 1.31, 2.7], ["O", -1.61, 2.57, 0.54], ["O", 1.73, -0.79, -2.49], ["Zr", -0.35, -0.83, 3.04], ["Si", 2.92, -0.81, -1.4], ["Zr", 2.96, -0.82, 1.65], ["O", 1.75, 2.49, -1.82]], "-4": [["O", 1.73, 0.67, -0.64], ["O", -1.86, -0.39, 0.7], ["O", -0.79, 1.04, -1.81], ["O", -0.64, -1.58, -1.82], ["Zr", -0.71, -0.3, 2.49], ["Zr", 2.57, -0.33, 1.02], ["O", -0.72, 1.87, 2.11], ["O", 0.56, 3.07, -0.13], ["Si", -0.65, 3.0, 0.94], ["O", -0.54, -2.41, 2.06], ["O", 1.44, -0.29, 2.9], ["O", 2.8, -1.45, -0.96], ["Si", 2.72, -0.09, -1.96], ["O", 1.52, -0.18, -3.11], ["Zr", -0.63, -0.29, -3.41], ["O", 2.73, 1.78, 1.37]]}}}, "notes": {"on all the methods": ["Charges from +2 to −4 were calculated, in a supercell of 96 atoms whose images lie 11.1 Å apart. There, at one mean-value k-point, away from Γ, VASP relaxed 96 defect structures with PBEsol, and then, with r²SCAN, the best at each charge that the defect held. A relaxation stops, often at its first step in the second functional, once it is predicted to gain under 4 meV more in the first or 8 meV in the second (16 after its first step), and that gain is counted. One that runs out of steps may have up to 50 meV left. The size correction (after Kumagai and Oba) uses a static permittivity of 11.9 to 12.6 by axis. Of the structures in PBEsol, 60 began from random distortions, at charges of +2, +1, 0, −1, −2, −3 and −4, and one of these came to no usable end. Where PBEsol left other forms near the best there, the lowest few were relaxed in r²SCAN too. Last, seven in PBEsol began from the best structure of a nearby charge. That stage, with its finds carried to nearby charges, lowered the first supercell's own state by 0.31 eV at +2 and 0.49 eV at −4. Since the first supercell's size can decide between close structures, two more of them, at charges of +1 and −3, were relaxed in r²SCAN in a larger one too. No clearly lower state came of that.", "An electron that might trap itself beside it wasn't sought.", "Only the nearest neighbours are listed, so longer bonds may be left out.", "Every value leaves out spin–orbit coupling, which in r²SCAN hardly changes the host's gap. It is strong in the 5d shell of Pt, so any level or spin that involves that shell is less sure.", "The host was relaxed with its symmetry kept. On a coarser k-mesh that both codes took, VASP's gap with the supercell's PAW files differs from our DFT code's in HSE06 by +0.007 eV (+0.1%), and in DD-RSH-CAM by +0.024 eV (+0.3%).", "DD-RSH-CAM's share of exact exchange comes from the electronic permittivity in r²SCAN, and wasn't made self-consistent. Fitted to the screening in the random-phase approximation on r²SCAN's bands, its inverse range is 1.47 Å⁻¹.", "The search can still miss a lower structure. In 91 settled defects of a random sample, twelve further random starting structures at each charge that they held lowered the least energy at some Fermi level by over 0.1 eV in 11, in r²SCAN's first supercell. The median of those falls was 0.4 eV (17% of the gap), and the largest 1.9 eV. Counting unstable charges too, 27 of 424 states fell by over 0.1 eV. This record's values include no such further random structures.", "At a charge of +2 and −4, the stage with random starts replaced the search's earlier state, for a gain of under 0.5 eV. That earlier state didn't go on to any larger supercell or hybrid, where it could be the lower. ", "To scale any error here, 0.1 eV is 1.6% of this crystal's gap in HSE06. The tests and other runs of ours that the methods' notes cite mostly used earlier builds of the programs."], "on r²SCAN": ["Aligned by the mean electrostatic potential, HSE06's valence-band top lies 0.82 eV below r²SCAN's, and its conduction-band bottom 0.40 eV above r²SCAN's, whose gap is 5.23 eV with the supercell's settings. Unless it is said below, a deep level stays put while those edges move, so its depth changes by that edge's shift.", "With r²SCAN, VASP also relaxed the states that are stable or nearly so in a larger supercell, of 252 atoms whose images lie 14.5 Å apart, and corrected them likewise. That changed their energies by +0.01 eV at +2, −0.08 eV at +1, −0.07 eV at 0, +0.01 eV at −1, +0.05 eV at −2, −0.01 eV at −3 and +0.09 eV at −4. The results include those changes, while the structures and the relaxation that follows a capture are the first cell's. Any other charge takes the change of the nearest one that was repeated. Counting from the valence-band top, the first cell alone gave (+2/+1) at 0.87 eV; (+1/0) at 1.80 eV; (0/−1) at 3.07 eV; (−1/−2) at 3.93 eV; (−2/−4) at 4.82 eV. A still larger cell might move (−3/−4) by up to as much again, either way.", "At a charge of 0, it has 4 O at 1.88 to 1.90 Å, where Si had 4 O at 1.62 Å. At a charge of −1, with one unpaired electron and 59% of the atoms' spin on one Pt, it has 4 O at 1.93 Å, where Si had 4 O at 1.62 Å. At a charge of +1, with one unpaired electron and 47% of the atoms' spin on one Pt, it has 4 O at 1.85 Å, where Si had 4 O at 1.62 Å. At a charge of +2, it has 5 O at 1.80 to 2.18 Å, where Si had 4 O at 1.62 Å, and lies 0.3 Å off the site, and one O atom has moved 0.8 Å towards the defect's site. At a charge of −2, it has 4 O at 1.98 Å, where Si had 4 O at 1.62 Å.", "At a charge of 0 the defect can capture an electron from the conduction-band bottom, which frees 3.30 eV. Of that relaxation, 0.34 eV is the correction for the cell's size, mostly for the ions' polarisation beyond it. The motion and its forces are only those within the cell. By the forces that set off that motion, the phonons' mean energy is 56 meV, and so the Huang–Rhys factor is 26. That makes the band 0.67 eV wide at half its height in the cold, and 0.75 eV at 300 K. The two states' parabolas cross 0.58 eV up, which is the classical barrier to capture without light. Any error in HSE06's gap passes into these energies. Stiff modes rule the phonons' mean energy, so the Huang–Rhys factor is a lower bound. This isn't the light of a transition within Pt's own d or f shells, which wasn't calculated. The electron is taken from its band's edge, though by this method it first traps itself in this crystal, by 0.57 eV, which would lower the zero-phonon line by as much. In our tests of an earlier version of this method in GaN, emission peaks were 0.15 to 0.9 eV too low, or 4 to 26% of its gap.", "Where Pt has a partly filled d or f shell, its levels are less sure, since r²SCAN misplaces such a shell. The spin isn't settled, since in the first supercell, with two unpaired electrons the charge of +2 lies only about 0.04 eV higher than with none.", "O₂ is taken as no richer than at 1000 K and 1 bar, and all else is at 0 K. With the Fermi level less than 1.25 eV below the conduction-band bottom its energy is below zero, so it would form until it had pushed the Fermi level back.", "The size correction reaches 1.9 eV in the first supercell, so the energy at a charge of −4 is less sure. The level (+2/+1) lies inside r²SCAN's own valence band, and would leave the gap if it moved with that edge to HSE06's. The charge −3 is stable by only 0.01 eV, which is within this method's error, so it may not be stable at all. Its structure at a charge of −3 and −4 isn't described here, and may differ by bonds that are broken or made. HSE06 often makes so wide a gap too narrow, by a few tenths of an eV or, in the widest, by over 2 eV, so levels may lie further from one edge or both than is given, and one just inside the true gap may be missed. The edges' error also passes into the formation energies of charged states, and of those with a shallow or localised carrier.", "The chemical potentials rest on energies at 0 K in r²SCAN, by our DFT code, of the elements, the host and any competing phases, each relaxed within its symmetry and searched for lower magnetic states in small cells. Those phases were picked from lists of known and predicted crystals by earlier calculations and learned potentials' estimates, so one may have been missed. Unmeasured cells that seem to be only the host with a little of the guest weren't counted."], "on HSE06": ["Our DFT code then relaxed the perfect cell and ten of the defect's structures in HSE06, on the same lattice. The perfect cell's atoms moved by up to 0.01 Å, which gained 0.01 eV, and the defect's structures were given the same moves beforehand. The valence-band top and the gap of 6.46 eV are HSE06's by our DFT code for the crystal's own cell, whose atoms were relaxed likewise, but on a k-mesh and with its symmetry kept. That widened the gap by 0.01 eV.", "At each structure's end our DFT code searched for a lower electronic state, with the net spin free. The atoms were held in that search, so it can miss a state that is lower only once they have moved. For the states that count it found none more than 0.03 eV lower.", "At a charge of +2 the defect was also relaxed from the structure and spin that it has in DD-RSH-CAM, which gave no clearly lower state that it holds tightly.", "With r²SCAN, VASP also relaxed the states that are stable or nearly so in a larger supercell, of 252 atoms whose images lie 14.5 Å apart, and corrected them likewise. That changed their energies by +0.01 eV at +2, −0.08 eV at +1, −0.07 eV at 0, +0.01 eV at −1, +0.05 eV at −2, −0.01 eV at −3 and +0.09 eV at −4. HSE06 wasn't run in that cell, and its energies at those charges are given the same changes. A still larger cell might move a level by up to as much again, either way. Any other charge takes the change of the nearest one that was repeated.", "As the Fermi level rises through the gap, the defect's charge goes from +2 to +1, then 0, then −1, then −2, then −3, then −4. (+2/+1) lies 0.66 eV above the valence-band top and 5.80 eV below the conduction-band bottom. (+1/0) lies 1.54 eV above the valence-band top and 4.91 eV below the conduction-band bottom. (0/−1) lies 3.09 eV above the valence-band top and 3.36 eV below the conduction-band bottom. (−1/−2) lies 3.90 eV above the valence-band top and 2.56 eV below the conduction-band bottom. (−2/−3) lies 4.96 eV above the valence-band top and 1.50 eV below the conduction-band bottom. (−3/−4) lies 4.99 eV above the valence-band top and 1.47 eV below the conduction-band bottom.", "Counting from the valence-band top, the study from r²SCAN's energies, in HSE06's gap of 6.45 eV on r²SCAN's structure, has (+2/+1) at 0.77 eV; (+1/0) at 1.81 eV; (0/−1) at 3.15 eV; (−1/−2) at 3.97 eV; (−2/−3) at 4.83 eV; (−3/−4) at 4.85 eV.", "At a charge of 0, it has 4 O at 1.85 to 1.88 Å, where Si had 4 O at 1.62 Å. At a charge of +1, with one unpaired electron and 46% of the atoms' spin on one Pt, it has 4 O at 1.83 Å, where Si had 4 O at 1.62 Å. At a charge of −1, with one unpaired electron and 58% of the atoms' spin on one Pt, it has 4 O at 1.92 Å, where Si had 4 O at 1.62 Å. At a charge of +2, it has 5 O at 1.77 to 2.13 Å, where Si had 4 O at 1.62 Å, and lies 0.3 Å off the site, and one O atom has moved 0.9 Å towards the defect's site. At a charge of −2, it has 4 O at 1.97 Å, where Si had 4 O at 1.62 Å.", "The defect's own relaxation in HSE06 gained 0.09 eV at +2, 0.06 eV at +1, 0.06 eV at 0, 0.02 eV at −1, 0.02 eV at −2, 0.05 eV at −3 and 0.03 eV at −4.", "At a charge of 0 the defect can capture an electron from the conduction-band bottom, which frees 3.36 eV. The atoms then move, by 3.7 amu^½ Å in mass-weighted distance, and give 1.63 eV to phonons, so the emission peaks at 1.73 eV. Of that relaxation, 0.35 eV is the correction for the cell's size, mostly for the ions' polarisation beyond it. The motion and its forces are only those within the cell. By the forces that set off that motion, the phonons' mean energy is 68 meV, and so the Huang–Rhys factor is 24. That makes the band 0.78 eV wide at half its height in the cold, and 0.84 eV at 300 K. The two states' parabolas cross 0.46 eV up, which is the classical barrier to capture without light. Any error in HSE06's gap passes into these energies. Stiff modes rule the phonons' mean energy, so the Huang–Rhys factor is a lower bound. This isn't the light of a transition within Pt's own d or f shells, which wasn't calculated. This hybrid's light, as it's calculated here, wasn't checked against measurement.", "Where Pt has a partly filled d or f shell, its levels are less sure, since its starting structures and spins come from semilocal functionals, and a hybrid too can misplace such a shell.", "The charge −3 is stable by only 0.02 eV, which is within this method's error, so it may not be stable at all. HSE06 often makes so wide a gap too narrow, by a few tenths of an eV or, in the widest, by over 2 eV, so levels may lie further from one edge or both than is given, and one just inside the true gap may be missed."], "on DD-RSH-CAM": ["Our DFT code then relaxed the perfect cell and nine of the defect's structures in DD-RSH-CAM, on the same lattice. The perfect cell's atoms moved by up to 0.01 Å, which gained 0.12 eV, and the defect's structures were given the same moves beforehand. The valence-band top and the gap of 8.00 eV are DD-RSH-CAM's by our DFT code for the crystal's own cell, whose atoms were relaxed likewise, but on a k-mesh and with its symmetry kept. That narrowed the gap by 0.01 eV. DD-RSH-CAM's share of exact exchange falls from 100% at short range to 26% at long range, which is the inverse of the crystal's electronic permittivity, and is half way between at 0.3 Å. Where a band edge is made of d levels whose shell isn't full, DD-RSH-CAM's gap can be far too wide: by 1 to 3 eV in the monoxides from MnO to NiO (Liu et al., 2020, J. Phys.: Condens. Matter 32, 015502). In our tests it is 0.7 eV too wide in TiO₂, whose shell is empty, and in LiCoO₂, whose cobalt has no moment, it is 6.5 eV where HSE06 gives 4.2.", "At each structure's end our DFT code searched for a lower electronic state, with the net spin free. The atoms were held in that search, so it can miss a state that is lower only once they have moved. For the states that count it found none more than 0.03 eV lower.", "With r²SCAN, VASP also relaxed the states that are stable or nearly so in a larger supercell, of 252 atoms whose images lie 14.5 Å apart, and corrected them likewise. That changed their energies by +0.01 eV at +2, −0.08 eV at +1, −0.07 eV at 0, +0.01 eV at −1, +0.05 eV at −2, −0.01 eV at −3 and +0.09 eV at −4. DD-RSH-CAM wasn't run in that cell, and its energies at those charges are given the same changes. A still larger cell might move a level by up to as much again, either way. Any other charge takes the change of the nearest one that was repeated.", "As the Fermi level rises through the gap, the defect's charge goes from +2 to +1, then 0, then −1, then −2, then −3, then −4. (+2/+1) lies 1.62 eV above the valence-band top and 6.37 eV below the conduction-band bottom. (+1/0) lies 2.32 eV above the valence-band top and 5.68 eV below the conduction-band bottom. (0/−1) lies 3.87 eV above the valence-band top and 4.12 eV below the conduction-band bottom. (−1/−2) lies 4.84 eV above the valence-band top and 3.16 eV below the conduction-band bottom. (−2/−3) lies 5.90 eV above the valence-band top and 2.10 eV below the conduction-band bottom. (−3/−4) lies 6.37 eV above the valence-band top and 1.63 eV below the conduction-band bottom.", "Counting from the valence-band top, the study from r²SCAN's energies, in HSE06's gap of 6.4 eV, has (+2/+1) at 0.77 eV; (+1/0) at 1.81 eV; (0/−1) at 3.15 eV; (−1/−2) at 3.97 eV; (−2/−3) at 4.83 eV; (−3/−4) at 4.85 eV. That puts (+2/+1) 5.68 eV, (+1/0) 4.64 eV, (0/−1) 3.30 eV, (−1/−2) 2.48 eV, (−2/−3) 1.62 eV and (−3/−4) 1.60 eV below HSE06's conduction-band bottom.", "At a charge of 0, it has 4 O at 1.85 to 1.87 Å, where Si had 4 O at 1.62 Å. At a charge of +1, with one unpaired electron and 43% of the atoms' spin on one Pt, it has 4 O at 1.82 Å, where Si had 4 O at 1.62 Å. At a charge of −1, with one unpaired electron and 61% of the atoms' spin on one Pt, it has 4 O at 1.92 Å, where Si had 4 O at 1.62 Å. At a charge of +2, with two unpaired electrons and 64% of the atoms' spin on one O and one Pt, it has 5 O at 1.81 to 2.02 Å, where Si had 4 O at 1.62 Å, and lies 0.4 Å off the site, and one O atom has moved 0.9 Å towards the defect's site. At a charge of −2, it has 4 O at 1.98 Å, where Si had 4 O at 1.62 Å.", "The defect's own relaxation in DD-RSH-CAM gained 0.33 eV at +2, 0.08 eV at +1, 0.07 eV at 0, 0.06 eV at −1, 0.08 eV at −2, 0.23 eV at −3 and 0.13 eV at −4.", "At a charge of 0 the defect can capture an electron from the conduction-band bottom, which frees 4.12 eV. The atoms then move, by 3.3 amu^½ Å in mass-weighted distance, and give 1.67 eV to phonons, so the emission peaks at 2.45 eV. Of that relaxation, 0.35 eV is the correction for the cell's size, mostly for the ions' polarisation beyond it. The motion and its forces are only those within the cell. By the forces that set off that motion, the phonons' mean energy is 74 meV, and so the Huang–Rhys factor is 23. That makes the band 0.83 eV wide at half its height in the cold, and 0.88 eV at 300 K. The two states' parabolas cross 0.90 eV up, which is the classical barrier to capture without light. Any error in DD-RSH-CAM's gap passes into these energies. Stiff modes rule the phonons' mean energy, so the Huang–Rhys factor is a lower bound. This isn't the light of a transition within Pt's own d or f shells, which wasn't calculated. This hybrid's light, as it's calculated here, wasn't checked against measurement.", "Where Pt has a partly filled d or f shell, its levels are less sure, since its starting structures and spins come from semilocal functionals, and a hybrid too can misplace such a shell.", "The search can miss holes that are trapped on separate anions, and the hybrid was given a further start for them only where its notes say so, on one choice of atoms. So a state with several holes may lie lower than any here, by some tenths of an eV or more, which would move or add levels on the valence band's side."]}, "run_times": ["HSE06 single point, with a search for lower states, in our DFT code, 2 runs (96 atoms): 385 to 1,701 s each on 8 vCPUs (AMD EPYC, Intel Xeon).", "HSE06 relaxation, with a search for lower states, in our DFT code, 11 runs (96 atoms): 219 to 3,131 s each on 8 vCPUs (AMD EPYC, Intel Xeon).", "HSE06 band edges of the host in our DFT code (12 atoms): 14 s on 16 vCPUs (AMD EPYC).", "HSE06 relaxation of the host's own cell in our DFT code (12 atoms): 37 s on 8 vCPUs (Intel Xeon).", "HSE06 band edges of the host in our DFT code (12 atoms): 145 s on 8 vCPUs (Intel Xeon).", "DD-RSH-CAM single point, with a search for lower states, in our DFT code, 2 runs (96 atoms): 680 to 3,985 s each on 8 vCPUs (AMD EPYC).", "DD-RSH-CAM relaxation, with a search for lower states, in our DFT code, 10 runs (96 atoms): 500 to 10,371 s each on 8 vCPUs (AMD EPYC, Intel Xeon).", "DD-RSH-CAM band edges of the host in our DFT code (12 atoms): 18 s on 16 vCPUs (AMD EPYC).", "DD-RSH-CAM relaxation of the host's own cell in our DFT code (12 atoms): 68 s on 8 vCPUs (AMD EPYC).", "DD-RSH-CAM band edges of the host in our DFT code (12 atoms): 216 s on 8 vCPUs (Intel Xeon).", "HSE06 single point of a reference in our DFT code, 2 runs (1 to 2 atoms): 11 to 17 s each on 8 vCPUs (AMD EPYC).", "r²SCAN single point, with a search for lower states, in our DFT code, 8 runs (96 atoms): 46 to 422 s each on 8 vCPUs (AMD EPYC, Intel Xeon).", "r²SCAN single point of a reference in our DFT code, 2 runs (1 to 2 atoms): 2 to 3 s each on 8 vCPUs (AMD EPYC).", "G₀W₀ of the host in our DFT code (12 atoms): 22 s on 16 vCPUs (AMD EPYC).", "G₀W₀ of a doped supercell in our DFT code, 4 runs (96 atoms): 102 to 222 s each on 16 vCPUs (Intel Xeon)."]}